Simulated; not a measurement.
{"formula": "Nb2RuPd6", "space_group": "C2/m", "property": "relaxed structure and formation energy", "method": {"name": "r²SCAN", "program": "dft", "known_error": "On alloys and other crystals with few anions or none in our tests, it missed measured formation enthalpies by 0.05 eV per atom and volumes by 1.5% on average. Its competing phases and elements may have used any of our builds. Put on one zero, their energies agreed within 0.13 meV per atom in nine of ten, but about one magnetic run in fifty ended in another state."}, "notes": ["A learned potential took the relaxation's first steps, and DFT finished it. No distortion of lower symmetry was looked for, except any that an order of spins or orbitals brings, so the crystal may be unstable against one.", "The hull is built from a list of measured and predicted phases of these elements, in the same method. Most of those were relaxed by a learned potential and then loosely by DFT, which in a few left the potential's cell as it was.", "In our tests the cohesive energies of 22 transition metals missed by 0.4 eV per atom on average, and a compound carries its elements' errors in proportion.", "The states at the Fermi level are averaged over about 0.1 eV.", "A label such as Pd1 counts that element's sites, in the structure's order.", "The formation energy is relative to bcc Nb, hcp Ru and fcc Pd (ferromagnetic in r²SCAN, unlike the real metal; the moments lower that metal by about 10 meV per Pd atom).", "Our list of phases has no other structure of this formula, so none was compared."], "values": {"formation_energy_eV_per_atom": -0.316, "energy_above_hull_meV_per_atom": 76, "cohesive_energy_eV_per_atom": 5.18, "band_gap_eV": 0.0, "states_at_fermi_level_per_eV_per_atom": 0.74, "unenhanced_sommerfeld_coefficient_mJ_per_K2_per_mol_of_atoms": 1.74, "density_g_per_cm3": 11.22, "volume_Å3_per_atom": 15.22, "magnetic_order": "none", "dimensions_of_bonding": 3, "is_polar": false, "nearest_neighbours_Å": {"Nb–Ru": 2.65, "Nb–Pd": 2.66, "Pd–Pd": 2.7}, "neighbours": {"Nb": "2 Ru at 2.65 Å, 9 Pd at 2.66 to 2.88 Å and 1 Nb at 3.13 Å [cuboctahedron]", "Ru": "4 Nb at 2.65 Å and 8 Pd (4 at 2.77 and 4 at 2.80 Å) [cuboctahedron]", "Pd1": "7 Pd at 2.70 to 2.88 Å, 4 Nb (2 at 2.79 and 2 at 2.85 Å) and 1 Ru at 2.80 Å [cuboctahedron]", "Pd2": "3 Nb (2 at 2.71 and 1 at 2.88 Å), 8 Pd at 2.74 to 2.85 Å and 1 Ru at 2.80 Å [cuboctahedron]", "Pd3": "2 Nb at 2.66 and 2.75 Å, 8 Pd at 2.76 to 2.88 Å and 2 Ru at 2.77 Å [cuboctahedron]"}, "shortest_distances_of_other_pairs_Å": {"Ru–Ru": 3.84}, "lowest_mixture_of_other_formulas": [{"formula": "NbPd3", "space_group": "Pmmn", "share_of_atoms": 0.889, "formation_energy_eV_per_atom": -0.442, "structure_is_from": "the Materials Project"}, {"formula": "Ru", "share_of_atoms": 0.111}], "energy_above_that_mixture_meV_per_atom": 76}, "structure": {"cell": {"a": 12.023, "b": 3.841, "c": 6.263, "beta": 108.72}, "sites": [["Nb", "4i", 0.4429, 0, 0.6919], ["Ru", "2a", 0, 0, 0], ["Pd", "4i", 0.1057, 0, 0.662], ["Pd", "4i", 0.2204, 0, 0.335], ["Pd", "4i", 0.3342, 0, 1]], "relaxed_in": "r²SCAN", "before_relaxation": {"source": "a calculated one from the Alexandria database", "space_group": "C2/m", "cell": {"a": 12.12, "b": 3.887, "c": 6.312, "beta": 108.71}, "sites": [["Nb", "4i", 0.4429, 0, 0.6901], ["Ru", "2a", 0, 0, 0], ["Pd", "4i", 0.1057, 0, 0.6625], ["Pd", "4i", 0.2202, 0, 0.3351], ["Pd", "4i", 0.3345, 0, 0.9998]]}}, "notes_on_the_results": {"notes": ["No lower state came from starting with parallel or opposed spins."]}, "run_times": {"relaxation_and_ground_state": ["The learned potential PET-MAD, first guess at the structure, which DFT may not use (9 atoms): 15 s on 4 vCPUs (Intel Xeon).", "r²SCAN single point, 6 runs (9 atoms): from 19 s (240 k-points, light settings) to 27 s (72 k-points, spin-polarised) on 4 vCPUs (Intel Xeon), summing to 2.4 min.", "r²SCAN single point, 8 runs: from 5 s (9 atoms, 243 k-points, spin-polarised, light settings) to 52 s (18 atoms, 144 k-points, spin-polarised, light settings) on 16 vCPUs, summing to 3.2 min.", "r²SCAN relaxation (9 atoms, 288 k-points, 6 steps): 17 s on 16 vCPUs (Intel Xeon).", "r²SCAN single point with band energies (9 atoms, 360 k-points, bands at 463 k-points): 25 s on 16 vCPUs (Intel Xeon).", "Together these used 73 vCPU-minutes."]}}